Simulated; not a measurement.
{"formula": "PtO", "space_group": "P4_2/mmc", "property": "orbital make-up of the electronic states", "method": {"name": "r²SCAN, with Löwdin's projections of the states", "program": "our DFT code", "known_error": "In our tests on 61 crystals, our DFT code and VASP agreed within 0.05 eV on a centre and 1 point on a share nine times in ten, but another choice of orbitals often changes a share by 10 to 60% of itself, and typically moves a centre by 0.1 eV, or by 0.3 for an early metal's d and 0.7 for a metal's p."}, "notes": ["Our DFT code projects the states on free atoms' orbitals, made orthogonal by Löwdin's method, and our own script averages over energy, so counts and shares are approximate.", "A shell's centre is the mean energy of the middle 80% of its filled states, over all its element's atoms, and its marks are the means around their 10% and 90% points. Its count includes its share of the bonds, so a formally empty shell has one too.", "What a shell has below the lowest energy that is counted, as in the 2s bands of N, O and F, is left out, so its count can be short.", "Energies are from the Fermi level, and states are counted down to −12 eV. A shell may have gaps between its marks, so its centre is a mean and needn't be a level. Weight in a distant band can pull a mark far out, and the centre too.", "Densities of states are of both spins, and are converged to about 5%, except beside narrow peaks and in dips. Those at the Fermi level are averaged over about 0.1 eV, so beside a steep edge they take in its tail.", "The rest of the states lies in shells that aren't named, such as most elements' outer s, or in no orbital, as between the atoms. Most metals' empty p shells aren't projected on, so their neighbours' counts and shares take in part of that weight.", "These states are calculated without spin–orbit coupling, which would split Pt 5d."], "caution": "The crystal's structure or ground state is in some doubt; see the notes after the results.", "structure": {"cell": {"a": 3.125, "c": 5.276}, "sites": [["Pt", "2c", 0, 0.5, 0], ["O", "2e", 0, 0, 0.25]], "relaxed_in": "r²SCAN", "starting_structure": "a calculated one from the Materials Project"}, "values": {"filled_shells": {"Pt 5d": {"electrons_per_atom": 8.4, "centre_eV": -3.3, "lower_mark_eV": -8.0, "upper_mark_eV": -1.6}, "O 2p": {"electrons_per_atom": 4.9, "centre_eV": -7.24, "lower_mark_eV": -9.2, "upper_mark_eV": -3.1}}, "states_at_the_fermi_level_per_eV_per_atom": 0.12, "mean_states_per_eV_per_atom_in_ranges_from_the_fermi_level": {"−1.5 to 0 eV": 0.26, "−0.3 to 0 eV": 0.2, "0 to 0.3 eV": 0.097, "0 to 1.5 eV": 0.34}, "shares_at_the_fermi_level_percent": {"Pt 5d": 78, "O 2p": 10, "the rest": 12}, "states_at_the_fermi_level_per_eV_per_atom_of_its_element": {"Pt 5d": 0.19, "O 2p": 0.024}}, "ground_state": {"method": "r²SCAN", "program": "our DFT code", "energy_above_hull_meV_per_atom": 106, "magnetic_order": "none"}, "notes_on_the_results": {"notes": ["Within 1.5 eV of the Fermi level the density of states, per eV and atom and averaged over about 0.1 eV, is highest (0.66) at +0.95 eV. Within 1.5 eV of the Fermi level it is lowest (0.093) at +0.15 eV.", "The remaining notes are on the crystal's structure and ground state.", "The ground state's bands, in r²SCAN, touch or overlap only slightly, and that functional can close a real gap.", "Spin–orbit coupling takes the ground state's density of states at the Fermi level from 0.12 to 0.10 per eV per atom."]}, "run_times": {"this_property": ["Our DFT code, r²SCAN single point with density of states (4 atoms, 847 k-points, 5,733-point k-mesh for the density of states): 12 s on 4 vCPUs (AMD EPYC)."]}}